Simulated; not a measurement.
{"formula": "SmBS3", "space_group": "Pna2_1", "property": "elastic stiffness", "method": {"name": "r²SCAN, from the stresses under strains of about 1% with the atoms relaxed, at 0 K", "program": "our DFT code", "known_error": "In our tests of r²SCAN on semiconductors and insulators without moments, the bulk modulus was typically 6% from the measured one (167 crystals), and the shear modulus 4%, mostly too high (57)."}, "notes": ["The constants are the independent ones, in Voigt's notation, with x along a and y in the plane of a and b.", "The first three moduli are a polycrystal's, as Hill's means of Reuss's and Voigt's bounds, and they give the sound speeds and the Debye temperature. The hydrostatic bulk modulus is a single crystal's, in the limit of zero pressure. The minimum conductivity is Cahill's estimate of what vibrations alone would carry in the same solid fully disordered, at high temperature, and isn't the crystal's.", "An elastically stable crystal can still have unstable vibrations.", "With 4f held in the core, any softening from those electrons' order or their response to a strain is left out. In our tests on 19 such crystals of trivalent lanthanides, eight of them elements, the bulk modulus was typically 4% from the measured one.", "The remaining notes are on the crystal's structure and ground state.", "Sm is calculated as trivalent, with its 4f electrons held in the core, so their moment and levels are left out. Its PAW file is pslibrary's, regenerated with an added f projector that was set by agreement with VASP.", "Sm's empty 4f level may really lie below the conduction band, and narrow the gap.", "The gap in r²SCAN is usually too narrow, unless a real 4f level lies inside it."], "values": {"bulk_modulus_GPa": 60.3, "shear_modulus_GPa": 26.5, "young_modulus_GPa": 69.4, "poisson_ratio": 0.31, "elastically_stable": true, "elastic_constants_GPa": {"C11": 84.5, "C12": 55.3, "C13": 48.7, "C22": 67.4, "C23": 44.5, "C33": 101, "C44": 42.8, "C55": 39.8, "C66": 33.4}, "density_g_per_cm3": 4.3, "hydrostatic_bulk_modulus_GPa": 59.4, "bulk_modulus_bounds_GPa": [59.4, 61.1], "shear_modulus_bounds_GPa": [22.8, 30.2], "universal_anisotropy_index": 1.6, "bulk_over_shear_modulus": 2.27, "young_moduli_along_x_y_z_GPa": [37.1, 29.0, 68.2], "linear_compressibilities_along_x_y_z_per_TPa": [3.29, 9.39, 4.16], "longitudinal_sound_speed_km_per_s": 4.72, "transverse_sound_speed_km_per_s": 2.48, "mean_sound_speed_km_per_s": 2.78, "debye_temperature_K": 305, "minimum_lattice_thermal_conductivity_W_per_m_K": 0.73}, "structure": {"cell": {"a": 7.389, "b": 6.078, "c": 8.854}, "sites": [["Sm", "4a", 0.1177, 0.0619, 0], ["B", "4a", 0.1435, 0.5998, 0.1697], ["S", "4a", 0.0043, 0.3867, 0.5082], ["S", "4a", 0.1741, 0.8318, 0.2976], ["S", "4a", 0.2061, 0.8655, 0.6988]], "relaxed_in": "r²SCAN", "starting_structure": "a measured one from the Crystallography Open Database"}, "ground_state": {"method": "r²SCAN", "program": "our DFT code", "energy_above_hull_meV_per_atom": 0, "magnetic_order_without_4f_moments": "none"}, "run_times": {"this_property": ["Our DFT code, r²SCAN relaxation in a fixed cell for the elastic constants, 7 runs (20 atoms, 48 k-points): from 19 s (3 steps) to 51 s (5 steps) on 16 vCPUs (AMD EPYC), summing to 4.0 min."]}}